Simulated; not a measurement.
{"formula": "PtIn6Bi2", "space_group": "P-62m", "property": "Bader charges", "method": {"name": "r²SCAN+rVV10, with Bader's analysis of the density", "program": "our DFT code", "known_error": "In our tests on over 100 crystals, our DFT code's and VASP's mean charges of an element differed by 0.01 e in the median, and by about 0.3 e at most, in perchlorates, where our DFT code's match a calculation with all the electrons."}, "notes": ["Sites are numbered by element in the order of the structure's list, and are given only where an element's atoms differ by 0.05 e or more.", "A Bader charge is not an oxidation state: in a salt it's usually smaller, and in an alloy it also counts how the atoms share the space.", "Our own script averages the atoms' charges, and gives any maximum of the density on a bond between two like atoms of a non-metal or metalloid to those atoms.", "Electrons between the atoms, as in an electride, count as an atom's unless the density has a maximum there.", "The values leave out spin–orbit coupling."], "structure": {"cell": {"a": 7.959, "c": 4.278}, "sites": [["Pt", "1a", 0, 0, 0], ["In", "3f", 0.3621, 0, 0], ["In", "3g", 0.766, 0, 0.5], ["Bi", "2d", "1/3", "2/3", 0.5]], "relaxed_in": "r²SCAN+rVV10", "starting_structure": "a calculated one from the Alexandria database"}, "values": {"mean_charges_e": {"Pt": -1.32, "In": 0.33, "Bi": -0.34}, "charges_of_unlike_sites_e": {"In1": 0.29, "In2": 0.37}, "mean_basin_volumes_Å3": {"Pt": 24.7, "In": 24.1, "Bi": 32.7}}, "ground_state": {"method": "r²SCAN+rVV10", "program": "our DFT code", "energy_above_hull_meV_per_atom": 73, "magnetic_order": "none"}, "run_times": {"this_property": ["Our DFT code, r²SCAN+rVV10 single point with Bader charges (9 atoms, 588 k-points): 72 s on 4 vCPUs (Intel Xeon)."]}}